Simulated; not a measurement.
{"formula": "Co2MnSi", "space_group": "Fm-3m", "property": "relaxed structure and ground state", "method": {"name": "OFR2", "program": "VASP 6.6.1", "in_general": "The crystal is relaxed with density functional theory in VASP, a plane-wave PAW code, using OFR2, a meta-GGA functional that takes the density's Laplacian in place of the orbitals' kinetic energy, with spin. DFT starts from a learned potential's guess (PET-MAD or PET-OMat) where that lies near the starting structure, and from the starting structure too where the guess goes far. A few collinear magnetic orders are tried wherever a moment survives, and the relaxation keeps the starting symmetry unless such an order lowers it. All this is at 0 K, for perfectly ordered crystals, without zero-point energy, spin–orbit coupling, a Hubbard U or long-range dispersion forces. VASP gives the energies, forces and stresses, and our own optimiser moves the atoms and the cell, with the stress corrected for the finite cutoff. In our tests 14 of 17 magnets with up to four atoms gave a result, for 4 to 38 core-hours each, and most larger ones hadn't after three hours on 16 CPUs. Its stress missed its energy's slope by enough to move the volumes of elemental H, Mn and Fe by 4 to 5%, and its forces on Zr were noisy by up to 0.08 eV/Å. Two elements that it doesn't take here converged in it to energies that seem too low by over 0.1 eV per atom, and a compound could do the same.", "caveats": ["In our tests this functional took one or more elements, which it isn't run on, to energies that seem too low by over 0.1 eV per atom. A compound could do the same."]}, "structure": {"cell": {"a": 5.565}, "sites": [["Co", "8c", 0.25, 0.25, 0.25], ["Mn", "4a", 0, 0, 0], ["Si", "4b", 0.5, 0.5, 0.5]], "relaxed_in": "OFR2", "starting_structure": "a calculated one from the Materials Project", "before_relaxation": {"space_group": "Fm-3m", "cell": {"a": 5.585}, "sites": [["Co", "8c", 0.25, 0.25, 0.25], ["Mn", "4a", 0, 0, 0], ["Si", "4b", 0.5, 0.5, 0.5]]}}, "values": {"volume_Å3_per_atom": 10.77, "density_g_per_cm3": 7.74, "formation_energy_eV_per_atom": -0.488, "band_gap_eV": 0.0, "magnetic_order": "ferromagnetic", "net_spin_moment_μB_per_formula_unit": 5.0, "largest_atomic_spin_moment_μB": 2.9}, "notes_on_the_results": {"notes": ["Relaxed Co₂MnSi: space group Fm-3m, 4 atoms in the primitive cell, 10.77 Å³ per atom, 7.74 g/cm³", "Neighbours: Co has 4 Mn at 2.41 Å, 4 Si at 2.41 Å and 6 Co at 2.78 Å. Mn has 8 Co at 2.41 Å and 6 Si at 2.78 Å. Si has 8 Co at 2.41 Å and 6 Mn at 2.78 Å. The shortest Mn–Mn distance is 3.94 Å and Si–Si 3.94 Å.", "Formation energy: −0.488 eV per atom, from ferromagnetic hcp Co (space group P6_3/mmc), antiferromagnetic γ-Mn (space group I4/mmm, not its usual form) and Si (space group Fd-3m).", "Magnetism: ferromagnetic, with a net moment of 5.00 μB per formula unit (μ₀M = 1.352 T). The moments within atomic spheres, whose radii are about 0.4 of each atom's shortest bond and so grow with it, are Co 1.10, Mn 2.90, Si −0.03 μB.", "This is the lowest state found from nine collinear starts. On the structure relaxed from parallel spins, rougher runs with fewer k-points give the states these energies in meV per Co or Mn atom, by the share of pairs that are opposed: parallel, 0; 1/4 of Co–Mn at 2.41 Å and 1/3 of Co–Co at 2.78 Å, +143; 1/4 of Co–Mn at 2.41 Å and half of Co–Co at 2.78 Å, +177. With each relaxed and with the full k-points, the best other state of this shape lies 175 meV per Co or Mn atom higher. One opposed order ends in a cell of another shape, which differs from this one by a strain of up to 14%, and lies 161 meV per Co or Mn atom above this state. That isn't a coupling of the spins, and isn't counted as one. An order that turns over less often, as with two layers up and two down, or unevenly, as with one spin in four, lies closer to parallel spins, at +143 meV per Co or Mn atom in the rougher runs, but isn't counted as the best other state. The list leaves out further states, from +188 up.", "Band gap (OFR2): none, so it is a metal. The density of states at the Fermi level, averaged over about 0.1 eV, is 0.31 per eV per atom. Its spin polarisation is 100%, in favour of the majority spin. It is a half-metal: the minority spin has a gap of 1.28 eV, with the Fermi level 0.45 eV above the gap's lower edge."]}, "run_times": {"this_calculation": ["VASP, OFR2 single point, 9 runs (light settings): from 42 s (4 atoms, 8×8×8 k-mesh) to 6.4 min (8 atoms, 256 k-points, spin-polarised) on 4 vCPUs, summing to 26 min.", "VASP, OFR2 single point, 2 runs (spin-polarised): 14 min (8 atoms, 500 k-points) and 27 min (16 atoms, 128 k-points, light settings) on 16 vCPUs.", "The learned potential PET-OMat, finite-difference Hessian to precondition DFT's relaxation, 6 runs: from 10 s to 15 s (both of those: 8 atoms) on 4 vCPUs (AMD EPYC), summing to 73 s.", "VASP, OFR2 relaxation (4 atoms, 432 k-points, spin-polarised, 2 steps): 5.2 min on 4 vCPUs (AMD EPYC).", "VASP, OFR2 relaxation, 5 runs (spin-polarised): from 5.9 min (4 atoms, 14×14×14 k-mesh, 3 steps) to 33 min (8 atoms, 540 k-points, 5 steps) on 16 vCPUs, summing to 95 min.", "VASP, OFR2 single point with band energies (4 atoms, 14×14×14 k-mesh, bands at 113 k-points, spin-polarised): 3.5 min on 16 vCPUs (AMD EPYC).", "Together these used 39 vCPU-hours."]}}